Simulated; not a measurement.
{"material": "amorphous Hf₅₈Ti₂₁Si₁₁Y₁₀ oxide", "nominal_atomic_percent": {"Hf": 19.66, "O": 66.1, "Si": 3.73, "Ti": 7.12, "Y": 3.39}, "how_its_cells_were_made": "The learned potential PET-MAD-S 1.6 cooled 6 melts of about 101 atoms (starting temperature 4000 to 4500 K) at 87 to 98 K/ps, with its pressure corrected to DFT's, to 45% of their starting temperature, and then to 300 K in a few ps. VASP, in r²SCAN+rVV10 without spin, then relaxed each glass's atoms and volume at 0 K. Springs kept the hot anions from pairing. So fast a quench leaves more disorder than a real glass has, and the composition may really crystallise or unmix.", "cell": "Number 4 of 6. One cell's values scatter about the glass's.", "atoms_in_the_cell": {"Hf": 20, "O": 68, "Si": 4, "Ti": 7, "Y": 4}, "structure": {"method": "A learned potential's quench, last relaxed in r²SCAN+rVV10 by our DFT code.", "cubic_cell_side_angstrom": 10.87, "positions_angstrom": {"Hf": [[6.46, 9.08, 2.16], [8.25, 1.27, 8.65], [3.55, 2.12, 5.58], [10.46, 2.33, 5.73], [6.91, 3.25, 6.18], [7.59, 5.44, 2.74], [2.05, 3.01, 8.26], [5.79, 4.52, 9.3], [6.15, 10.58, 5.98], [2.3, 1.88, 2.25], [4.75, 6.41, 1.39], [0.85, 9.85, 1.75], [2.34, 7.06, 3.88], [8.85, 9.87, 0.05], [1.46, 10.58, 5.13], [4.91, 1.58, 9.03], [1.72, 4.73, 0.51], [4.19, 5.41, 6.32], [10.31, 7.17, 2.34], [8.12, 6.72, 10.19]], "O": [[8.6, 6.47, 1.34], [4.25, 7.01, 4.78], [1.98, 9.52, 10.79], [3.08, 6.29, 10.74], [2.06, 8.63, 5.11], [3.32, 5.66, 2.7], [4.01, 0.29, 10.23], [5.41, 8.7, 6.62], [5.94, 9.09, 4.25], [10.72, 7.14, 6.73], [9.83, 0.07, 9.23], [10.26, 8.59, 0.86], [5.84, 5.99, 10.68], [7.73, 10.59, 7.35], [7.32, 1.75, 2.36], [7.77, 4.75, 9.53], [1.59, 8.08, 2.36], [6.41, 6.52, 5.65], [2.32, 6.25, 6.03], [4.23, 6.08, 8.35], [3.95, 3.43, 9.19], [5.46, 10.65, 1.4], [9.5, 1.86, 3.76], [1.08, 9.69, 7.12], [0.88, 2.62, 0.95], [7.74, 10.78, 4.71], [0.46, 6.52, 4.13], [10.35, 4.21, 5.01], [5.7, 4.62, 2.24], [8.22, 10.04, 2.15], [8.88, 6.44, 3.92], [6.31, 7.05, 2.57], [8.54, 5.39, 6.69], [0.45, 5.68, 1.54], [4.54, 2.05, 2.58], [2.79, 10.84, 1.8], [4.4, 8.37, 1.64], [1.38, 1.33, 9.36], [5.68, 1.71, 5.79], [1.49, 1.62, 5.89], [7.1, 8.54, 0.28], [8.63, 8.65, 9.28], [3.33, 1.44, 7.67], [4.31, 8.48, 9.75], [8.32, 8.06, 6.33], [8.66, 2.38, 6.77], [2.25, 7.78, 8.5], [9.46, 2.57, 9.76], [6.6, 2.5, 8.29], [3.46, 0.18, 5.1], [7.26, 0.25, 10.07], [10.37, 9.25, 3.42], [9.89, 6.34, 9.63], [7.56, 3.67, 4.27], [3.02, 3.84, 6.67], [2.6, 2.93, 3.9], [0.23, 3.25, 7.39], [8.74, 3.92, 2.06], [1.14, 4.28, 9.56], [5.28, 10.8, 7.9], [10.24, 0.14, 5.55], [3.14, 3.6, 1.36], [10.36, 0.32, 0.86], [5.86, 4.57, 7.22], [6.93, 6.94, 8.31], [1.0, 0.51, 3.28], [4.77, 4.02, 4.85], [5.77, 2.63, 10.76]], "Si": [[3.48, 7.12, 9.35], [7.58, 6.74, 6.84], [8.34, 2.77, 3.09], [5.54, 7.87, 5.23]], "Ti": [[4.2, 3.93, 3.03], [9.23, 10.73, 3.81], [5.84, 1.59, 1.36], [3.71, 9.79, 0.6], [1.52, 7.73, 6.76], [10.83, 1.61, 10.48], [10.0, 5.91, 5.29]], "Y": [[6.36, 9.15, 8.9], [9.8, 4.53, 8.65], [2.47, 10.29, 8.74], [9.66, 9.37, 7.39]]}}, "density": {"method": "The volume that VASP's r²SCAN+rVV10 gave after the learned potential's quench.", "known_error": "It was 4% from the measured density (root mean square) in 45 oxide glasses and dense films.", "g_per_cm3": 7.06}, "thermal_conductivity": {"method": "Calculated by the harmonic theory of Allen and Feldman, in r²SCAN+rVV10 without spin, by our plane-wave PAW DFT code. That relaxed the cell's atoms again at its volume, to 0.003 eV/Å, and found its force constants by perturbation theory, at 500 eV and Γ. They were interpolated to 4×4×4 wavevectors, with the long-ranged forces of the Born charges. A mode's diffusivity sums its couplings to the others by the heat flux, and we gave that sum's delta function a Gaussian's standard deviation of 1.1 meV, which is four spacings of the lower half of the modes. The modes have Bose–Einstein statistics, and the structure is frozen at every temperature. Anharmonicity, the long free paths of sound waves, any electrons' heat and a film's interfaces are left out.", "known_error": "It usually reads low, and it failed its check on films. For about 55 bulk oxide glasses at room temperature, it gave a median 0.8 of the measured value, and 0.65 to 1.1 for eight in ten. About a quarter of those were measured as diffusivities, which we multiplied by our own heat capacities. For 19 oxide and nitride films the median was 0.8 too, but that range was 0.5 to 1.6, and it predicted the changes between one laboratory's films no better than assuming none. In–Zn and In–Ga–Zn oxides read 0.45 to 0.75, and no oxide of Hf or Zr could be checked. Other temperatures are nearly unchecked, and the cold values can be much lower still, as Si₃N₄'s was at 100 K.", "cautions": ["Some of these results are doubtful; see the notes after them."], "at_300_k_w_per_m_k": 0.803, "along_x_y_and_z_at_300_k_w_per_m_k": [0.842, 0.824, 0.744], "by_temperature_w_per_m_k": {"100 K": 0.386, "150 K": 0.539, "200 K": 0.655, "250 K": 0.741, "300 K": 0.803, "400 K": 0.883, "500 K": 0.929, "600 K": 0.957}, "notes_on_the_results": {"cautions": ["In this cell, some interpolated modes away from Γ are imaginary, and are left out."]}}, "dielectric_response": {"method": "Perturbation theory in r²SCAN+rVV10 by our DFT code, on a shifted 2×2×2 mesh, with the ions' part from the harmonic modes at Γ. One soft mode can dominate that part in a cell.", "known_error": "These weren't themselves checked against measurements. In 356 oxide cells both constants were a median 2% above those of a method in VASP, whose static constant erred by about 25% against measured oxides. That one was 1.6 to 1.8 times too high for five of nine films with much La or Zr, and only 0.4 to 0.6 of the four highest measured constants, those of Nb₂O₅, SrTa₂O₆, LaLuO₃ and a bismuth borate.", "electronic_dielectric_constant": 4.22, "static_dielectric_constant": 20.0, "mean_born_charges_e": {"Hf": 5.04, "O": -2.4, "Si": 3.55, "Ti": 4.71, "Y": 3.83}}, "run_times": ["r²SCAN+rVV10 relaxation, perturbation theory with a field and Allen–Feldman sums in our DFT code (103 atoms): 794 s on 16 vCPUs (AMD EPYC)."]}